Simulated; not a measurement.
{"series": "A free film of a compound in the phase polar orthorhombic (Pca2₁) with (111) faces, 5 layers of cations thick, at its crystal's own lattice, with 2 × (OH⁻ added on the polarisation's positive face and H⁺ added on its negative one) in the cell", "what_changes": "the compound", "about": "These values are gathered from the members' own records, and the series may have further members that aren't given here. A pair of members is compared in the methods that have both. The methods disagree on it if two put it in opposite orders, each by more than any stated margin, and it's otherwise too close to tell if one is within that margin. Signs are counted likewise. A percentage is null where the mean size is within the margin. Agreement between methods doesn't show that they're right.", "quantities": [{"quantity": "the film's energy over the compound's usual crystal, against free H2O at 0 K, in meV per cation", "methods_and_checks": ["Single points, in VASP unless another code is named, on r²SCAN+rVV10 structures that the learned potential PET-MAD searched, at 0 K with static nuclei. One-shot HSE06 is HSE06's energy and levels on r²SCAN+rVV10's orbitals, without self-consistency. It hasn't been checked against measurements. A search with twice the effort, from another seed, found a lower form, by over 0.02 J/m², in 3 of 34 films with an ending or moved ions that keep their phase. The largest gain was 0.09 J/m², or 8% of their mean surface energy. The records give the forms so found, but a film with no such start may have missed as much."], "members": [{"member": "HfO2", "note": "It has left its phase, as it was cut.", "r²SCAN+rVV10": 324.4, "r²SCAN": 295.3, "PBEsol": 274.3, "LDA": 282.9, "one-shot HSE06": 299.0}, {"member": "ZrO2", "note": "It has left its phase, as it was cut.", "r²SCAN+rVV10": 282.5, "r²SCAN": 254.9, "PBEsol": 248.0, "LDA": 258.2, "one-shot HSE06": 272.5}, {"member": "Hf0.5Zr0.5O2", "note": "It has left its phase, as it was cut.", "r²SCAN+rVV10": 303.7, "r²SCAN": 274.9, "PBEsol": 261.6, "LDA": 271.8, "one-shot HSE06": 286.7}], "agreement": {"margin": 3.0, "all methods": {"on_each_member's_sign": {"agree": 3, "disagree": 0}, "on_each_pair's_order": {"agree": 3, "disagree": 0}}, "r²SCAN against r²SCAN+rVV10": {"on_each_member's_sign": {"agree": 3, "disagree": 0}, "on_each_pair's_order": {"agree": 3, "disagree": 0}, "mean_difference": -28.5, "mean_absolute_difference_as_percent_of_the_mean_size": 9.4, "mean_absolute_difference_in_changes_between_members_as_percent_of_their_mean_size": 3.6}, "PBEsol against r²SCAN+rVV10": {"on_each_member's_sign": {"agree": 3, "disagree": 0}, "on_each_pair's_order": {"agree": 3, "disagree": 0}, "mean_difference": -42.2, "mean_absolute_difference_as_percent_of_the_mean_size": 13.9, "mean_absolute_difference_in_changes_between_members_as_percent_of_their_mean_size": 37.2}, "LDA against r²SCAN+rVV10": {"on_each_member's_sign": {"agree": 3, "disagree": 0}, "on_each_pair's_order": {"agree": 3, "disagree": 0}, "mean_difference": -32.6, "mean_absolute_difference_as_percent_of_the_mean_size": 10.7, "mean_absolute_difference_in_changes_between_members_as_percent_of_their_mean_size": 41.1}, "one-shot HSE06 against r²SCAN+rVV10": {"on_each_member's_sign": {"agree": 3, "disagree": 0}, "on_each_pair's_order": {"agree": 3, "disagree": 0}, "mean_difference": -17.5, "mean_absolute_difference_as_percent_of_the_mean_size": 5.8, "mean_absolute_difference_in_changes_between_members_as_percent_of_their_mean_size": 36.8}}}, {"quantity": "the film's gap, in eV", "methods_and_checks": ["Single points, in VASP unless another code is named, on r²SCAN+rVV10 structures that the learned potential PET-MAD searched, at 0 K with static nuclei. One-shot HSE06 is HSE06's energy and levels on r²SCAN+rVV10's orbitals, without self-consistency. The crystals' ionisation energies in HSE06, one-shot or self-consistent, against 9 from photoemission on oxides and GaN: 7% off on average (our mark is 10%), and 3 are too large in size; the changes between them are 71% off (mark 50%), and 24 of 27 go the right way. This missed our marks. A search with twice the effort, from another seed, found a lower form, by over 0.02 J/m², in 3 of 34 films with an ending or moved ions that keep their phase. The largest gain was 0.09 J/m², or 8% of their mean surface energy. The records give the forms so found, but a film with no such start may have missed as much. With hydrogen on the faces, the levels depend on which of several nearly tied arrangements is lowest. In 33 of our first 94 watered films with several forms, those within 0.1 eV of each other differed by over 0.5 eV in the vacuum's step, and by up to 1.9 eV, or 30% of an ionisation energy. One-shot gaps are wider than self-consistent ones by 10% in TiO2, 32% in CeO2, and within 5% of them in our other compounds that had both."], "members": [{"member": "HfO2", "note": "It has left its phase, as it was cut.", "r²SCAN+rVV10": 4.53, "one-shot HSE06": 5.43}, {"member": "ZrO2", "note": "It has left its phase, as it was cut.", "r²SCAN+rVV10": 4.23, "one-shot HSE06": 5.4}, {"member": "Hf0.5Zr0.5O2", "note": "It has left its phase, as it was cut.", "r²SCAN+rVV10": 4.32, "one-shot HSE06": 5.49}], "agreement": {"margin": 0.05, "one-shot HSE06 against r²SCAN+rVV10": {"on_each_member's_sign": {"agree": 3, "disagree": 0}, "on_each_pair's_order": {"agree": 1, "disagree": 1, "too_close_to_tell": 1}, "mean_difference": 1.08, "mean_absolute_difference_as_percent_of_the_mean_size": 24.8, "mean_absolute_difference_in_changes_between_members_as_percent_of_their_mean_size": 90.0}}}, {"quantity": "the energy of the change from the bare film, against free H2O at 0 K, in eV for each pair of charges", "methods_and_checks": ["Single points, in VASP unless another code is named, on r²SCAN+rVV10 structures that the learned potential PET-MAD searched, at 0 K with static nuclei. One-shot HSE06 is HSE06's energy and levels on r²SCAN+rVV10's orbitals, without self-consistency. It hasn't been checked against measurements. A search with twice the effort, from another seed, found a lower form, by over 0.02 J/m², in 3 of 34 films with an ending or moved ions that keep their phase. The largest gain was 0.09 J/m², or 8% of their mean surface energy. The records give the forms so found, but a film with no such start may have missed as much."], "members": [{"member": "HfO2", "note": "It has left its phase, as it was cut.", "r²SCAN+rVV10": -2.147, "r²SCAN": -1.874, "PBEsol": -1.843, "LDA": -2.336, "one-shot HSE06": -1.533}, {"member": "ZrO2", "note": "It has left its phase, as it was cut.", "r²SCAN+rVV10": -2.06, "r²SCAN": -1.802, "PBEsol": -1.731, "LDA": -2.2, "one-shot HSE06": -1.455}, {"member": "Hf0.5Zr0.5O2", "note": "It has left its phase, as it was cut.", "r²SCAN+rVV10": -2.06, "r²SCAN": -1.802, "PBEsol": -1.761, "LDA": -2.22, "one-shot HSE06": -1.463}], "agreement": {"margin": 0.03, "all methods": {"on_each_member's_sign": {"agree": 3, "disagree": 0}, "on_each_pair's_order": {"agree": 2, "disagree": 0, "too_close_to_tell": 1}}, "r²SCAN against r²SCAN+rVV10": {"on_each_member's_sign": {"agree": 3, "disagree": 0}, "on_each_pair's_order": {"agree": 2, "disagree": 0, "too_close_to_tell": 1}, "mean_difference": 0.263, "mean_absolute_difference_as_percent_of_the_mean_size": 12.6, "mean_absolute_difference_in_changes_between_members_as_percent_of_their_mean_size": 17.2}, "PBEsol against r²SCAN+rVV10": {"on_each_member's_sign": {"agree": 3, "disagree": 0}, "on_each_pair's_order": {"agree": 2, "disagree": 0, "too_close_to_tell": 1}, "mean_difference": 0.311, "mean_absolute_difference_as_percent_of_the_mean_size": 14.9, "mean_absolute_difference_in_changes_between_members_as_percent_of_their_mean_size": 34.5}, "LDA against r²SCAN+rVV10": {"on_each_member's_sign": {"agree": 3, "disagree": 0}, "on_each_pair's_order": {"agree": 2, "disagree": 0, "too_close_to_tell": 1}, "mean_difference": -0.163, "mean_absolute_difference_as_percent_of_the_mean_size": 7.8, "mean_absolute_difference_in_changes_between_members_as_percent_of_their_mean_size": 56.3}, "one-shot HSE06 against r²SCAN+rVV10": {"on_each_member's_sign": {"agree": 3, "disagree": 0}, "on_each_pair's_order": {"agree": 2, "disagree": 0, "too_close_to_tell": 1}, "mean_difference": 0.605, "mean_absolute_difference_as_percent_of_the_mean_size": 29.0, "mean_absolute_difference_in_changes_between_members_as_percent_of_their_mean_size": 19.5}}}, {"quantity": "the vacuum's level beside the polarisation's negative face, over that beside its positive one, in eV", "methods_and_checks": ["Single points, in VASP unless another code is named, on r²SCAN+rVV10 structures that the learned potential PET-MAD searched, at 0 K with static nuclei. One-shot HSE06 is HSE06's energy and levels on r²SCAN+rVV10's orbitals, without self-consistency. It hasn't been checked against measurements. A search with twice the effort, from another seed, found a lower form, by over 0.02 J/m², in 3 of 34 films with an ending or moved ions that keep their phase. The largest gain was 0.09 J/m², or 8% of their mean surface energy. The records give the forms so found, but a film with no such start may have missed as much. With hydrogen on the faces, the levels depend on which of several nearly tied arrangements is lowest. In 33 of our first 94 watered films with several forms, those within 0.1 eV of each other differed by over 0.5 eV in the vacuum's step, and by up to 1.9 eV, or 30% of an ionisation energy."], "members": [{"member": "HfO2", "note": "It has left its phase, as it was cut.", "r²SCAN+rVV10": -0.07, "r²SCAN": -0.07, "PBEsol": -0.06, "LDA": -0.06}, {"member": "ZrO2", "note": "It has left its phase, as it was cut.", "r²SCAN+rVV10": -0.02, "r²SCAN": -0.02, "PBEsol": -0.02, "LDA": -0.02}, {"member": "Hf0.5Zr0.5O2", "note": "It has left its phase, as it was cut.", "r²SCAN+rVV10": 0.04, "r²SCAN": 0.04, "PBEsol": 0.04, "LDA": 0.04}], "agreement": {"margin": 0.05, "all methods": {"on_each_member's_sign": {"agree": 1, "disagree": 0, "too_close_to_tell": 2}, "on_each_pair's_order": {"agree": 2, "disagree": 0, "too_close_to_tell": 1}}, "r²SCAN against r²SCAN+rVV10": {"on_each_member's_sign": {"agree": 1, "disagree": 0, "too_close_to_tell": 2}, "on_each_pair's_order": {"agree": 2, "disagree": 0, "too_close_to_tell": 1}, "mean_difference": 0.0, "mean_absolute_difference_as_percent_of_the_mean_size": null, "mean_absolute_difference_in_changes_between_members_as_percent_of_their_mean_size": 0.0}, "PBEsol against r²SCAN+rVV10": {"on_each_member's_sign": {"agree": 1, "disagree": 0, "too_close_to_tell": 2}, "on_each_pair's_order": {"agree": 2, "disagree": 0, "too_close_to_tell": 1}, "mean_difference": 0.00333, "mean_absolute_difference_as_percent_of_the_mean_size": null, "mean_absolute_difference_in_changes_between_members_as_percent_of_their_mean_size": 9.1}, "LDA against r²SCAN+rVV10": {"on_each_member's_sign": {"agree": 1, "disagree": 0, "too_close_to_tell": 2}, "on_each_pair's_order": {"agree": 2, "disagree": 0, "too_close_to_tell": 1}, "mean_difference": 0.00333, "mean_absolute_difference_as_percent_of_the_mean_size": null, "mean_absolute_difference_in_changes_between_members_as_percent_of_their_mean_size": 9.1}}}]}